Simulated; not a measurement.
{"formula": "Ga2O3", "space_group": "Ia-3", "property": "Bader charges", "method": {"name": "r²SCAN, with Bader's analysis of the density", "program": "our DFT code", "known_error": "In our tests on over 100 crystals, our DFT code's and VASP's mean charges of an element differed by 0.01 e in the median, and by about 0.3 e at most, in perchlorates, where our DFT code's match a calculation with all the electrons."}, "notes": ["A Bader charge is not an oxidation state: in a salt it's usually smaller, and in an alloy it also counts how the atoms share the space.", "Our own script averages the atoms' charges, and gives any maximum of the density on a bond between two like atoms of a non-metal or metalloid to those atoms.", "The remaining notes are on the crystal's structure and ground state.", "The gap in r²SCAN is typically 20 to 30% too narrow, by our tests."], "caution": "The crystal's structure or ground state is in some doubt; see the notes after the results.", "structure": {"cell": {"a": 9.264}, "sites": [["Ga", "8a", 0, 0, 0], ["Ga", "24d", 0.286, 0, 0.25], ["O", "48e", 0.0919, 0.1394, 0.6349]], "relaxed_in": "r²SCAN", "starting_structure": "a calculated one from the Open Quantum Materials Database"}, "values": {"mean_charges_e": {"Ga": 2.0, "O": -1.33}, "mean_basin_volumes_Å3": {"Ga": 7.3, "O": 11.7}}, "ground_state": {"method": "r²SCAN", "program": "our DFT code", "energy_above_hull_meV_per_atom": 34, "magnetic_order": "none"}, "notes_on_the_results": {"notes": ["The remaining notes are on the crystal's structure and ground state.", "The crystal lies 34 meV per atom above another structure of this formula, a measured one (COD 2004987) in space group C2/m."]}, "run_times": {"this_property": ["Our DFT code, r²SCAN single point with Bader charges (40 atoms, 5×5×5 k-mesh): 15 s on 16 vCPUs (AMD EPYC)."]}}